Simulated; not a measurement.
{"formula": "VO(OH)2", "space_group": "C2/c", "property": "refractive index and optical absorption", "method": {"name": "r²SCAN+U+rVV10 by independent particles, moved to HSE06's gap, without excitons, local fields, phonons or spin–orbit coupling", "program": "dft", "known_error": "We have no test on magnets, and in our tests on 54 other crystals with direct gaps over 1.2 eV, it missed the refractive index measured below the gap by 3% on average."}, "notes": ["In a magnet one shift for all transitions is crude, and those within an ion's own shell, which colour many such crystals, are missing. Local fields would lower the index and the absorption most for light polarised perpendicular to its layers. In our tests on four layered semiconductors, that index less the one within the layers was 0.2 to 0.6 too high, so a large birefringence may be half the real one, and a small one many times too small or of the wrong sign.", "The onsets share the error of HSE06's gap. In our tests on seven magnetic oxides of Ti or V, HSE06's gap was 0.9 to 2.2 eV wider than the measured one.", "Coordinates of k are in the reciprocal axes of the conventional cell.", "The remaining notes are on the crystal's structure and ground state.", "r²SCAN+U+rVV10 can choose the wrong magnetic order, or give one to a crystal that really has none.", "A U can give moments to a compound with one d electron that really has none, as it does the metal SrVO₃, and VO₂, whose ions really pair."], "caution": "The crystal's structure or ground state is in some doubt; see the notes after the results.", "structure": {"cell": {"a": 10.465, "b": 3.845, "c": 6.004, "beta": 124.03}, "sites": [["V", "4e", 0, 0.0841, 0.25], ["O", "4e", 0, 0.5071, 0.25], ["O", "8f", 0.1484, 0.002, 0.1455], ["H", "8f", 0.2251, 0.1898, 0.7387]], "relaxed_in": "r²SCAN+U+rVV10 (U = 1 eV on V)", "starting_structure": "a calculated one from the Materials Project"}, "values": {"refractive_index_at_long_wavelengths": 1.96, "electronic_permittivity": 3.85, "refractive_index_at_589_nm": 2.01, "refractive_index_at_589_nm_by_polarisation": {"nearly perpendicular to the bc plane": 1.85, "at 10° from c": 1.88, "along b": 2.27}, "birefringence_at_long_wavelengths": 0.388, "birefringence_at_589_nm": 0.42, "abbe_number": 30, "onset_of_direct_absorption_at_1_per_μm_eV": 3.7, "onset_above_band_gap_eV": 0.63, "onset_of_direct_absorption_at_10_per_μm_eV": 5.63, "direct_absorption_at_589_nm_per_μm": 0, "efficiency_of_an_ideal_solar_cell_0.5_μm_thick_by_direct_absorption_percent": 0.7}, "measured": ["Measured: refractive index 1.9 (duttonite, at 589 nm, mineral optical data)."], "ground_state": {"method": "r²SCAN+U+rVV10", "program": "dft", "energy_above_hull_meV_per_atom": 0, "magnetic_order": "ferromagnetic", "kind_of_order_is_decided_in_this_method": false}, "notes_on_the_results": {"notes": ["Every transition is moved up by 1.65 eV, which makes the least direct gap 3.30 eV, as in HSE06. The band gap in HSE06 is 3.06 eV, and without phonons nothing is absorbed between the two.", "The transition across r²SCAN+U+rVV10's least direct gap, at the zone-boundary point k = (1, 0, 0), is forbidden or nearly so: its Kane energy 2|p|²/m is under 0.01 eV. The first transition at that point whose mean Kane energy is 1 eV or more lies 2.14 eV higher.", "Direct absorption that is under 1 per μm, but can still matter in a thick piece, begins at the least direct gap of 3.30 eV.", "Some polarisation reaches 1 per μm at 3.49 eV, and at 3.95 eV all of them do, a spread of 0.46 eV. The first polarisation lies at 10° from a and the last along b, 90° apart.", "Up to 10 eV, the mean ε₂, smoothed, has peaks of 0.39 at 4.2 eV, 5.7 at 7.1 eV and 4.7 at 9.4 eV.", "Sunlight (AM1.5G) offers 1.5 mA/cm² above the band gap of 3.06 eV, of which a film 500 nm thick on a mirror, with no reflection at its front, absorbs 0.3 by direct transitions. With only the radiative loss of a perfect absorber with that gap, a film's efficiency would be 0.7%.", "The remaining notes are on the crystal's structure and ground state.", "The magnetic order is undecided, since the lowest states are too close to rank with confidence.", "The gap depends on the order: in r²SCAN+U+rVV10 and on the same k-points, another state, with opposed spins and no net moment, has a gap that is 0.28 eV wider."]}, "run_times": {"this_property": ["HSE06 single point with band energies (12 atoms, 72 k-points, bands at 4 k-points, spin-polarised): 27 s on 16 vCPUs (AMD EPYC).", "r²SCAN+U+rVV10 single point with independent-particle optics, 2 runs (12 atoms, 480 k-points, spin-polarised): 23 s (1 k-point for the optics, 26 empty bands) and 1.9 min (37 empty bands) on 16 vCPUs (AMD EPYC).", "Together these used 44 vCPU-minutes."]}}